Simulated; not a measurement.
{"formula": "Ba3In2MoO9", "space_group": "P-3m1", "property": "band gap", "method": {"name": "HSE06, without phonons or spin–orbit coupling, but for the values that name the coupling", "program": "dft", "known_error": "In our tests on 25 oxides of early transition metals to which it gave 2 to 4 eV, HSE06 missed the measured gap, mostly an edge of absorption, by 0.4 eV on average, and was usually too wide."}, "caution": "The crystal's structure or ground state is in some doubt; see the notes after the results.", "values": {"band_gap_eV": 3.01, "gap_type": "indirect", "valence_top_at": "Γ", "conduction_bottom_at": "L", "least_direct_gap_eV": 3.05, "least_direct_gap_at": "Γ", "band_gap_with_spin_orbit_eV": 2.98}, "structure": {"cell": {"a": 5.888, "c": 7.204}, "sites": [["Ba", "1a", 0, 0, 0], ["Ba", "2d", "1/3", "2/3", 0.3145], ["In", "2d", "1/3", "2/3", 0.8326], ["Mo", "1b", 0, 0, 0.5], ["O", "3e", 0.5, 0, 0], ["O", "6i", 0.1552, 0.8448, 0.6521]], "relaxed_in": "r²SCAN", "starting_structure": "a calculated one from the Materials Project"}, "ground_state": {"method": "r²SCAN", "program": "dft", "energy_above_hull_meV_per_atom": 8, "band_gap_eV": 2.04, "magnetic_order": "none"}, "notes_on_the_results": {"notes": ["The gap with spin–orbit coupling is HSE06's, less the 0.03 eV that the coupling takes from the gap in r²SCAN on this structure.", "The remaining notes are on the crystal's structure and ground state.", "The crystal lies 8 meV per atom above another structure of this formula, one built by analogy with a form of Ba₃In₂WO₉, in space group Immm."]}, "run_times": {"this_property": ["HSE06 single point with band energies (15 atoms, 4×4×4 k-mesh, bands at 3 k-points): 25 s on 16 vCPUs (AMD EPYC).", "r²SCAN+SOC single point with band energies (15 atoms, 4×4×4 k-mesh, with a search for the band edges over many further k-points): 11 s on 16 vCPUs (AMD EPYC).", "Together these used 9.6 vCPU-minutes.", "Of these, the runs added for a study of the band edges with spin–orbit coupling (methods run: r²SCAN+SOC) used 2.9 vCPU-minutes.", "A calculation may also rest on runs that weren't added for it."]}}